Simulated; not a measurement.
{"formula": "CoUSe3", "space_group": "Pnma", "property": "band gap", "method": {"name": "HSE06, without phonons or spin–orbit coupling", "program": "dft", "known_error": "We have no test on such magnets, and in our tests on four magnetic dioxides of actinides HSE06 missed the measured gap by 0.3 eV on average."}, "notes": ["HSE06 can open a false gap in a magnetic chalcogenide, pnictide or intermetallic compound of V, Cr, Fe, Co or Ni that is really a metal, or make a real gap far too wide: in one of our tests three times the measured one.", "HSE06 with spin–orbit coupling isn't set up here for magnets.", "Spin–orbit coupling, which is left out, splits a partly filled f shell, and may change this gap markedly.", "The remaining notes are on the crystal's structure and ground state.", "A partly filled 5f shell has several states in r²SCAN, and a calculation can end in one that is up to 0.1 eV per atom above the lowest, with another gap and another ranking of the magnetic orders.", "The ground state's moments on uranium are the spins alone, without the orbital moments that spin–orbit coupling brings. The real moments on uranium, and their order, may be quite different, or they may vanish.", "r²SCAN puts the filled 5f levels of uranium too high and the empty ones too low, which can close a gap, and then makes its magnetic order unreliable.", "Without a U, r²SCAN can turn an insulating sulfide or selenide with moments into a metal, as r²SCAN did GaV₄S₈ in our tests, though most such metals had no gap in HSE06 either.", "r²SCAN can give a metal moments that are too large, or that the real one lacks, and can choose the wrong order."], "caution": "The crystal's structure or ground state is in some doubt; see the notes after the results.", "values": {"band_gap_eV": 0.14, "gap_type": "direct", "valence_top_at": "Γ", "conduction_bottom_at": "Γ", "least_direct_gap_eV": 0.14, "band_gap_with_spin_orbit_eV": null}, "structure": {"cell": {"a": 7.344, "b": 9.082, "c": 6.266}, "sites": [["Co", "4a", 0, 0, 0], ["U", "4c", 0.1279, 0.25, 0.4346], ["Se", "4c", 0.4701, 0.25, 0.6378], ["Se", "8d", 0.1719, 0.5522, 0.6672]], "relaxed_in": "r²SCAN", "starting_structure": "a calculated one from the Materials Project"}, "ground_state": {"method": "r²SCAN", "program": "dft", "energy_above_hull_meV_per_atom": 27, "band_gap_eV": 0.0, "band_gap_with_spin_orbit_eV": 0.0, "magnetic_order": "ferromagnetic"}, "notes_on_the_results": {"notes": ["Both edges belong to the majority spin.", "The remaining notes are on the crystal's structure and ground state.", "Learned potentials relaxed some other structures of this formula and put them higher, and DFT didn't calculate them, so one may still be lower."]}, "run_times": {"this_property": ["HSE06 single point with band energies, 4 runs (20 atoms, 54 k-points, spin-polarised): from 19 min (bands at 5 k-points) to 2.5 h (bands at 12 k-points) on 32 vCPUs, summing to 3.5 h.", "PBEsol+U single point, 2 runs (20 atoms, 8 k-points, spin-polarised): 29 s to 6.0 min each on 4 vCPUs.", "PBEsol+U search for the lowest filling of the orbitals (20 atoms, 8 k-points, spin-polarised, light settings): 13 min on 16 vCPUs (AMD EPYC).", "Together these used 116 vCPU-hours."]}}